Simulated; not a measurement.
{"formula": "CrF3", "space_group": "R-3c", "property": "relaxed structure and formation energy", "method": {"name": "r²SCAN+U (U = 1 eV on Cr)", "program": "dft", "known_error": "On oxides and halides with a U in our tests, it missed measured formation enthalpies by 0.03 eV per atom and volumes by 1% on average. Its competing phases and elements may have used one too. Put on one zero, their energies agreed within 0.13 meV per atom in nine of ten, but about one magnetic run in fifty ended in another state."}, "notes": ["A learned potential took the relaxation's first steps, and DFT finished it. No distortion of lower symmetry was looked for, except any that an order of spins or orbitals brings, so the crystal may be unstable against one.", "The hull is built from a list of measured and predicted phases of these elements, in the same method. Most of those were relaxed by a learned potential and then loosely by DFT, which in a few left the potential's cell as it was.", "The energies of the metals with a U, and of O₂, F₂ and Cl₂, each have a shift that is fitted to measured formation enthalpies.", "In our tests on fluorides of Cr and Co, the method favoured the metal's higher valence by about 0.2 eV per metal atom, which bears on the energy above the hull.", "The formation energy is relative to Cr's fitted energy and F₂'s fitted energy.", "In our tests on five chlorides and bromides, the gap in r²SCAN with a U was up to 1.5 eV too narrow. We have tested no fluoride, whose gap may be several eV too narrow.", "r²SCAN+U can choose the wrong magnetic order, or give one to a crystal that really has none."], "caution": "Some of these results are doubtful; see the notes after them.", "structure": {"cell": {"a": 4.916, "c": 13.296}, "sites": [["Cr", "6b", 0, 0, 0], ["F", "18e", 0.3685, 0, 0.25]], "relaxed_in": "r²SCAN+U (U = 1 eV on Cr)", "before_relaxation": {"source": "a measured one from the Crystallography Open Database", "space_group": "R-3c", "cell": {"a": 4.986, "c": 13.214}, "sites": [["Cr", "6b", 0, 0, 0], ["F", "18e", 0.3847, 0, 0.25]]}}, "values": {"formation_energy_eV_per_atom": -3.045, "energy_above_hull_meV_per_atom": 0, "band_gap_eV": 3.56, "gap_is_direct": true, "least_direct_gap_eV": 3.56, "density_g_per_cm3": 3.9, "volume_Å3_per_atom": 11.6, "magnetic_order": "antiferromagnetic", "kind_of_order_is_decided_in_this_method": true, "net_moment_μB_per_formula_unit": 0.0, "dimensions_of_bonding": 3, "is_polar": false, "nearest_neighbours_Å": {"Cr–F": 1.91}, "neighbours": {"Cr": "6 F at 1.91 Å [CrF₆ octahedron]", "F": "2 Cr at 1.91 Å (141° apart)"}, "shortest_distances_of_other_pairs_Å": {"Cr–Cr": 3.6}, "lowest_mixture_of_other_formulas": [{"formula": "Cr2F7", "space_group": "P2_1", "share_of_atoms": 0.562, "formation_energy_eV_per_atom": -2.795, "structure_is_by_analogy": true}, {"formula": "Cr2F5", "space_group": "C2/c", "share_of_atoms": 0.438, "formation_energy_eV_per_atom": -2.889, "structure_is_from": "the Materials Project"}], "energy_above_that_mixture_meV_per_atom": -209}, "measured": ["Measured at an unlisted temperature: a = 4.986 Å and c = 13.214 Å (Acta Crystallographica B, 2004; COD 2102652). The relaxed volume is 2.2% smaller. In the measured cell, the relaxed fractional coordinates put every atom within 0.09 Å of its measured place.", "The measured enthalpy of formation is −2.971 eV per atom, at 298 K, from gas-phase and heterogeneous equilibria, taken here to be of the form with space group R-3c (assessed by Nikitin et al., Russian Journal of Inorganic Chemistry, 2021).", "The measured magnetic order is antiferromagnetic, in a G-type pattern, by neutron diffraction (Wollan et al., Physical Review, 1958).", "The measured bulk modulus is 29.2 GPa (quoted by Gong et al., arXiv:2402.12574, 2024).", "The measured heat capacity is 19.69 J/(K·mol of atoms), at 298 K, by adiabatic calorimetry (quoted by Dumaire et al., Thermo, 2021).", "The measured standard entropy is 23.47 J/(K·mol of atoms), at 298.15 K, from the measured heat capacity (Hansen and Griffel, The Journal of Chemical Physics, 1958).", "A measured enthalpy of formation is usually for about 298 K, and from the elements in their standard states. It includes zero-point motion and the heat that the compound and its elements take up from 0 K, which a calculated formation energy leaves out.", "A real order can be non-collinear, or repeat over a longer distance than any of the few arrangements that are calculated.", "Measured: density 3.78 g/cm³ (specific gravity, anhydrous).", "Measured: density 3.78 g/cm³.", "Measured: density 3.8 g/cm³ (288 to 298 K).", "Measured: formation enthalpy -1159 kJ/mol (hexagonal, 298 K).", "Measured: formation enthalpy -3.0031 eV/atom (hexagonal, 298 K).", "Measured: formation enthalpy -1159 kJ/mol, or -3.003 eV/atom (298 K)."], "notes_on_the_results": {"notes": ["Through its 6 F, Cr shares corners with 6 Cr (Cr–F–Cr 141°).", "Another structure of this formula, one built by analogy with a form of MnF₃, in space group Pnma, lies 6 meV per atom above the crystal.", "The relaxed crystal is itself among the listed phases, one from the Materials Project, and the Materials Project or the COD lists a sample in its space group.", "In rougher runs, whose k-points may differ, another magnetic order lies only 2.6 meV per Cr above the one that is given, and has a gap in r²SCAN+U that is about 0.5 eV narrower.", "Occupations of the d shells' natural orbitals, out of 1 for each spin, with U = 1 eV on Cr: Cr, majority 0.97 × 3, 0.23 × 2 and minority 0.19 × 2, 0.09, 0.08 × 2.", "The band gap is direct, at the zone-boundary point k = (0, 0.5, 1). Here k is in the reciprocal axes of the conventional cell."]}, "run_times": {"relaxation_and_ground_state": ["The learned potential PET-OMat, first guess at the structure, which DFT may not use (8 atoms): 12 s on 4 vCPUs (Intel Xeon).", "r²SCAN+U single point, 11 runs: from 5 s (8 atoms, 100 k-points, spin-polarised, light settings) to 17 s (16 atoms, 64 k-points, spin-polarised, light settings) on 4 vCPUs (AMD EPYC), summing to 1.9 min.", "r²SCAN+U relaxation (8 atoms, 108 k-points, spin-polarised, 7 steps): 13 s on 4 vCPUs (AMD EPYC).", "r²SCAN+U single point with band energies, 2 runs (8 atoms, 432 k-points, spin-polarised): 8 s (bands at 54 k-points) and 10 s (bands at 145 k-points) on 16 vCPUs (AMD EPYC).", "Together these used 14 vCPU-minutes."]}}